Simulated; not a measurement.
{"formula": "Mg6Pb2Ge", "space_group": "Immm", "property": "spin–orbit splittings at the band edges", "method": {"name": "r²SCAN with spin–orbit coupling", "program": "dft", "known_error": "In our tests on 11 semiconductors with no atom heavier than tellurium, r²SCAN's split-off energies were typically 5% under the measured ones (in Carrier and Wei, arXiv:cond-mat/0403409), while its gaps are usually too narrow, and its spin splittings have had only one test against measurement (Sakano et al., arXiv:1205.3005)."}, "notes": ["The bands, and so the gap, were made self-consistent with spin–orbit coupling, with no atom moved.", "The remaining notes are on the crystal's structure and ground state.", "Without spin–orbit coupling, the gap in r²SCAN of a compound of Pb, Bi or Po can be far wider than the real one, as it is in PbTe and Bi₂Te₃.", "With spin–orbit coupling a gap in r²SCAN is usually too narrow, so it needn't be nearer the real one than the gap without."], "structure": {"cell": {"a": 4.722, "b": 6.686, "c": 14.139}, "sites": [["Mg", "4g", 0, 0.2634, 0], ["Mg", "8l", 0, 0.2426, 0.3404], ["Pb", "4i", 0, 0, 0.1662], ["Ge", "2c", 0.5, 0.5, 0]], "relaxed_in": "r²SCAN", "starting_structure": "a calculated one, made by putting other elements into a structure from the Materials Project or the Crystallography Open Database and relaxing it with the learned potential PET-OMat"}, "values": {"r²SCAN_gap_without_the_coupling_eV": 0.21, "r²SCAN_gap_with_the_coupling_eV": 0.0}, "ground_state": {"method": "r²SCAN", "program": "dft", "energy_above_hull_meV_per_atom": 12, "magnetic_order": "none"}, "notes_on_the_results": {"notes": ["With the coupling any gap is under 0.05 eV in this functional, so there are no band edges to tell of."]}, "run_times": {"this_property": ["r²SCAN+SOC single point with band energies (9 atoms, 64 k-points, with a search for the band edges over many further k-points): 11 s on 16 vCPUs (Intel Xeon)."]}}